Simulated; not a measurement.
{"formula": "PtS2", "space_group": "R-3m", "property": "point defect", "of": {"defect": "Cr on Pt's site"}, "method": {"name": "r²SCAN+rVV10 supercell at one k-point, searched from several starting structures in PBEsol, corrected for its size, and set against HSE06's band edges", "program": "VASP 6.6.1, with our DFT code for the band edges and the permittivity, and pydefect 0.10.1 for the correction", "known_error": "Twenty-nine levels of Ti to Cu, nearly all in tetrahedral semiconductors, were 0.2 eV from measured ones on average, but both in gaps of over 3.5 eV were 0.8 too high; formation energies were 0.5 eV off for Schottky and Frenkel pairs, nearly all in halides, and a like calculation of neutral oxygen vacancies was 0.8 eV off."}, "notes": ["Charges from +2 to −2 were calculated, in a supercell of 48 atoms whose images lie 9.8 Å apart. There, at one mean-value k-point, away from Γ, VASP relaxed 27 defect structures with PBEsol, and then, with r²SCAN+rVV10, the best at each charge that the defect held. A relaxation stops, often at its first step in the second functional, once it is predicted to gain under 4 meV more in the first or 8 meV in the second, and that gain is counted. One that runs out of steps may have up to 50 meV left. The size correction (after Kumagai and Oba) uses a static permittivity of 6.2 to 15.1 by axis.", "Only the nearest neighbours are listed, so longer bonds may be left out.", "The remaining notes are on the crystal's structure and ground state.", "The gap in r²SCAN+rVV10 is typically 20 to 30% too narrow, by our tests."], "caution": "Some of these results are doubtful; see the notes after them.", "structure": {"cell": {"a": 3.529, "c": 16.569}, "sites": [["Pt", "3a", 0, 0, 0], ["S", "6c", 0, 0, 0.2583]], "relaxed_in": "r²SCAN+rVV10", "starting_structure": "a calculated one from the Open Quantum Materials Database"}, "values": {"host_band_gap_eV": 1.76, "stable_charges": [0, -1], "further_charges_may_be_stable": true, "transition_levels": [{"charges": "0/-1", "above_valence_band_eV": 0.23, "below_conduction_band_eV": 1.53}], "formation_energy_with_fermi_level_at_valence_band_top_eV": {"+2": 1.54, "0": 1.08, "-1": 1.3}, "formation_energy_with_fermi_level_in_mid_gap_eV": 0.42, "growth_for_these_energies": {"favours_the_defect": "most", "chemical_potentials_from_elements_at_0_K_eV": {"Cr": -2.65, "Pt": -1.3}, "in_equilibrium_with": ["elemental S", "solid Cr₂S₃ from the Materials Project"]}, "unpaired_electrons": {"0": null, "-1": 3}}, "ground_state": {"method": "r²SCAN+rVV10", "program": "our DFT code", "energy_above_hull_meV_per_atom": 9, "magnetic_order": "none"}, "notes_on_the_results": {"notes": ["Aligned by the mean electrostatic potential, HSE06's valence-band top lies 0.34 eV below r²SCAN+rVV10's, and its conduction-band bottom 0.27 eV above r²SCAN+rVV10's, whose gap is 1.14 eV with the supercell's settings. These values leave out spin–orbit coupling, which widens the ground state's gap by 0.02 eV. Unless it is said below, a deep level stays put while those edges move, so its depth changes by that edge's shift.", "No positive state was found to be stable in the gap (though the crossing (+2/0) lies only 0.23 eV inside the valence band). At a charge of 0 the hole has a wide orbital made of the band's own states, so that hole's energy is counted from the valence-band top, and moves with it from r²SCAN to HSE06.", "At a charge of 0, with two unpaired electrons and 73% of the atoms' spin on one Cr, it has 6 S at 2.40 Å, where Pt had 6 S at 2.39 Å. At a charge of −1, with three unpaired electrons and 85% of the atoms' spin on one Cr, it has 6 S at 2.40 Å, where Pt had 6 S at 2.39 Å.", "At a charge of +2 it or the atoms near it can rearrange, but the best such structure that was found misses being stable by 0.47 eV where it comes nearest: it has 6 S at 2.19 to 2.56 Å, where Pt had 6 S at 2.39 Å, and lies 0.5 Å off the site.", "The following capture's numbers are only for information, and aren't settled, since a carrier has a wide orbital, which so small a cell confines. At a charge of 0 the defect can capture an electron from the conduction-band bottom, which frees 1.53 eV. The atoms then move, by 0.7 amu^½ Å in mass-weighted distance, and give 0.02 eV to phonons, so the emission peaks at 1.51 eV. They relax too little within the cell for the phonons' energy to be told from noise, but by a classical estimate the band is 0.07 eV wide at half its height at 300 K. As it came, that energy is 32 meV, for a Huang–Rhys factor of 0.6, which is only for information. The two states' parabolas cross 30.6 eV up, which is the classical barrier to capture without light. Any error in HSE06's gap passes into these energies.", "At a charge of 0 at least one starting structure didn't settle, or rearranged the whole cell, and is left out. Where Cr has a partly filled d or f shell, its levels are less sure, since r²SCAN misplaces such a shell. The spin isn't settled, since with four unpaired electrons the charge of 0 lies only about 0.01 eV higher than with two. At a charge of +2 a state with two unpaired electrons lay lowest in PBEsol, but had some of its charge in a band. So the one that was kept, with no unpaired electrons, may be an excited state, and that charge more stable than it seems. This method has missed carriers that trap themselves on low-spin Co in its oxides, so it may miss one on Pt here, and a level near a band edge may in truth be deeper.", "With the Fermi level at the valence-band top, the formation energy is 5.40 eV at a charge of −2. By these runs that charge is never stable, and in a larger cell the defect may not keep it.", "With the Fermi level less than 0.46 eV below the conduction-band bottom its energy is below zero, so it would form until it had pushed the Fermi level back.", "The remaining notes are on the crystal's structure and ground state.", "The crystal lies 9 meV per atom above another structure of this formula, a measured one (COD 1541044) in space group P-3m1."]}, "run_times": {"this_property": ["Our DFT code, r²SCAN single point, 2 runs (3 atoms): 4 s (196 k-points) and 9 s (784 k-points) on 4 vCPUs.", "Our DFT code, r²SCAN single point with band energies, 2 runs (3 atoms, 196 k-points): 4 s (bands at 31 k-points) and 5 s (bands at 100 k-points) on 4 vCPUs (Intel Xeon).", "Our DFT code, HSE06 single point with band energies, 2 runs (3 atoms, 256 k-points): 11 s (bands at 1 k-point) and 16 s (bands at 4 k-points) on 16 vCPUs.", "Our DFT code, r²SCAN single point with band energies (3 atoms, 320 k-points, bands at 4 k-points): 4 s on 4 vCPUs (AMD EPYC).", "Our DFT code, r²SCAN DFPT Γ-point phonons, permittivity and Born charges with their ground state (3 atoms, 392 k-points, further k-points of its own for the field's response): 26 s on 4 vCPUs (Intel Xeon).", "pydefect, finite-size charge corrections, 29 runs: 2 to 4 s each on 4 vCPUs, summing to 68 s.", "Its runs, timed or not, include those on the perfect crystal, and any on an element, but not those behind its hull of competing phases."]}}